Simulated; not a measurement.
{"formula": "YFe", "space_group": "R-3m", "property": "magnetocrystalline anisotropy and orbital moments", "method": {"name": "r²SCAN with spin–orbit coupling, in the projected form, by second variation, summed by tetrahedra", "program": "dft", "known_error": "On 20 ferromagnetic metals in our tests, given their measured structures and orders, it had the measured easy direction for 16 and the anisotropy constant within a factor of two for 10, but another order can reverse its sign. r²SCAN has no unique form for spins that can tilt. On 60 random magnets with small cells, in the DFT code but with smearing, older PAW data and coarser k-meshes, the spin–orbit part in its multicollinear form, which we trust less, differed from the projected form's by a median of 21%, and had the other sign for 6. In the projected form, second variation came within 10% of self-consistent runs for 56 of the 58 of those that had both."}, "notes": ["The anisotropy field is 2K/M, the magnetic hardness is √(K/μ₀M²), and the bound on the energy product is for a coercivity as large as that field.", "The anisotropy is for 0 K, and includes the dipolar energy. We haven't tested the orbital moments against measurements.", "The remaining notes are on the crystal's structure and ground state.", "r²SCAN puts the magnetic metals Cr, Fe and Co too low in energy beside many of their compounds, so one that has been made can seem unstable, most of all where that element is among its competing phases.", "r²SCAN+rVV10 can give a metal moments that are too large, or that the real one lacks, and can choose the wrong order."], "caution": "The crystal's structure or ground state is in some doubt; see the notes after the results.", "structure": {"cell": {"a": 4.003, "c": 19.921}, "sites": [["Y", "6c", 0, 0, 0.0911], ["Fe", "6c", 0, 0, 0.3249]], "relaxed_in": "r²SCAN+rVV10", "starting_structure": "a calculated one, made by putting other elements into a structure from the Materials Project or the Crystallography Open Database and relaxing it with the learned potential PET-OMat"}, "values": {"anisotropy_constant_MJ_per_m3": 0.21, "anisotropy_energy_meV_per_magnetic_atom": 0.06, "easy_axis": "c", "direction_is_clear_of_the_k_point_error": true, "anisotropy_field_T": 1.3, "magnetic_hardness_parameter": 1.3, "bound_on_the_energy_product_kJ_per_m3": 30, "spin_magnetisation_T": 0.39, "orbital_moments_μB": {"spins along c": {"Y": -0.009, "Fe": 0.04}, "spins along a": {"Y": -0.007, "Fe": 0.041}}}, "ground_state": {"method": "r²SCAN+rVV10", "program": "dft", "energy_above_hull_meV_per_atom": 170, "magnetic_order": "ferromagnetic"}, "notes_on_the_results": {"notes": ["Spin–orbit coupling is added to the collinear state by second variation. In r²SCAN the spin moments within atomic spheres are Y −0.23, Fe 2.24 μB.", "The easy axis is c. Spins at right angles to it, along a, cost 0.060 meV per magnetic atom more, so K = 0.207 MJ/m³, to within about 0.021 from the k-points and how they are summed.", "In meV per magnetic atom, the energy along a less that along c is made of +0.110 from spin–orbit coupling in second variation with smearing, +0.012 from removing the smearing and −0.063 from the dipolar fields between the atoms (without a sample's shape). Half the change in each element's spin–orbit energy is Y +0.009, Fe +0.097. That splits what two elements cause together equally between them, and would add up to the first part if second order were exact.", "Orbital moments are means over a site's atoms, projected on orthogonalised (Löwdin) atomic orbitals, in second variation, and positive where parallel to the atom's spin.", "The dipolar part is summed over the spin density of the run without spin–orbit coupling. It leaves out each atom's field on itself, taking an atom to be all the points that lie nearest to it. With touching spheres as the atoms, it would be −0.066 meV per magnetic atom, in place of −0.063.", "In its projected form, r²SCAN sees the spin density only along the direction that is being tested, so a tilt of the spins away from that direction has no exchange field.", "The finest k-mesh has 4,000 points. The directions' energies are summed on it by tetrahedra, which have no smearing but converge more slowly with the k-mesh. The density, the spin and orbital moments and the elements' shares have a Gaussian smearing of 0.1 eV. The PAW data and the cutoff, of 561 eV, are the defaults of the DFT code.", "The remaining notes are on the crystal's structure and ground state.", "Another structure of this formula, one built by analogy in space group Pnma, lies 35 meV per atom below the crystal."]}, "run_times": {"this_property": ["r²SCAN single point (4 atoms, 500 k-points, spin-polarised): 26 s on 4 vCPUs (Intel Xeon).", "NumPy and SciPy, dipolar sum over the spin density: 3 s on 4 vCPUs (Intel Xeon).", "r²SCAN single point with force-theorem magnetic anisotropy, continued from the converged state (4 atoms, 500 k-points, 4,000-point k-mesh for the non-self-consistent bands, spin-polarised): 2.8 min on 4 vCPUs (Intel Xeon).", "Together these used 13 vCPU-minutes."]}}